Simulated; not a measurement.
{"formula": "C2H8N6O2", "space_group": "Pna2_1", "property": "effective masses", "method": {"name": "r²SCAN+rVV10 without spin–orbit coupling or phonons, as the bare bands' conductivity masses, averaged over each edge's carriers at 300 K", "program": "The DFT code and BoltzTraP2 26.3.1"}, "notes": ["A carrier's mass is the harmonic mean over directions.", "The distance to the next band is the least at one k-point, among the states within 0.1 eV of the edge.", "Coordinates of k are in the reciprocal axes of the conventional cell.", "The remaining notes are on the crystal's structure and ground state.", "In a crystal of molecules, the gap in r²SCAN+rVV10 was typically 35 to 45% narrower than by G₀W₀ in our tests."], "caution": "Some of these results are doubtful; see the notes after them.", "values": {"electron_mass_mₑ": 2.7, "electron_masses_by_direction_mₑ": {"along b": 1.4, "along c": 3.9, "along a": 5.4}, "electron_density_of_states_mass_mₑ": 3.8, "effective_density_of_conduction_states_at_300_K_per_cm3": 1.9e+20, "conduction_bottom_at": "near k = (0.2, 0, 0)", "distance_to_the_next_conduction_band_eV": 0.0, "hole_mass_mₑ": 17, "hole_masses_by_direction_mₑ": {"along b": 9.6, "along c": 20, "along a": 45}, "hole_density_of_states_mass_mₑ": 17, "effective_density_of_valence_states_at_300_K_per_cm3": 1.8e+21, "valence_top_at": "zone-boundary point k = (0.5, 0.5, 0)", "distance_to_the_next_valence_band_eV": 0.0}, "structure": {"cell": {"a": 9.244, "b": 4.517, "c": 14.101}, "sites": [["C", "4a", 0.0081, 0.0699, 0], ["C", "4a", 0.213, 0.5591, 0.3475], ["H", "4a", 0.0115, 0.6542, 0.6699], ["H", "4a", 0.0152, 0.743, 0.8983], ["H", "4a", 0.059, 0.4392, 0.5844], ["H", "4a", 0.0972, 0.2688, 0.8083], ["H", "4a", 0.1977, 0.288, 0.0357], ["H", "4a", 0.1676, 0.0611, 0.2495], ["H", "4a", 0.1761, 0.7726, 0.179], ["H", "4a", 0.2202, 0.2444, 0.453], ["O", "4a", 0.0807, 0.5248, 0.3333], ["O", "4a", 0.1237, 0.9656, 0.5156], ["N", "4a", 0.0291, 0.4612, 0.1139], ["N", "4a", 0.0736, 0.9095, 0.9302], ["N", "4a", 0.0898, 0.2651, 0.0478], ["N", "4a", 0.2043, 0.2399, 0.7948], ["N", "4a", 0.2217, 0.9089, 0.9198], ["N", "4a", 0.2369, 0.9104, 0.2208]], "relaxed_in": "r²SCAN+rVV10", "starting_structure": "a measured one from the Crystallography Open Database"}, "ground_state": {"method": "r²SCAN+rVV10", "program": "dft", "energy_above_hull_meV_per_atom": 208, "magnetic_order": "none"}, "notes_on_the_results": {"notes": ["Two bands meet at the valence top, to within 5 meV."], "on_the_method": {"known_error": "We have no test on crystals of molecules or on bands as narrow as its holes', whose masses depend strongly on the functional, and whose real carriers often hop as small polarons."}}, "run_times": {"this_property": ["r²SCAN+rVV10 single point with band energies, 7 runs (72 atoms, 16 k-points): from 9 s (bands at 1 k-point) to 3.5 min (bands at 320 k-points) on 16 vCPUs, summing to 8.9 min.", "BoltzTraP2, band interpolation and Boltzmann transport (72 atoms, 16 bands, 334 irreducible k-points): 16 s on 4 vCPUs (AMD EPYC).", "Together these used 2.4 vCPU-hours."]}}